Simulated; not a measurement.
{"formula": "Cs6TiS4", "space_group": "P6_3mc", "property": "magnetic ground state among collinear orders", "method": {"name": "r²SCAN+rVV10", "program": "dft", "known_error": "On insulators without a U in our tests, it told rightly whether a magnet has a net moment or is an antiferromagnet in 124 of 135, missed measured ordered moments by 0.4 μB on average, and gave an order to 9 of 22 that really have none. Its competing phases and elements may have used any of our builds. Put on one zero, their energies agreed within 0.13 meV per atom in nine of ten, but about one magnetic run in fifty ended in another state."}, "notes": ["The moments are spins alone, and a site's is that within a sphere whose radius is about 0.4 of its atom's shortest bond."], "caution": "Some of these results are doubtful; see the notes after them.", "values": {"magnetic_order": "antiferromagnetic", "kind_of_order_is_decided_in_this_method": true, "net_moment_μB_per_formula_unit": 0.0, "site_moments_μB": {"Ti": [0.76, -0.76]}, "list_of_orders_from_another_structure_or_filling": [{"order": "spins opposed in 1/3 of the Ti–Ti pairs at 7.45 Å", "energy_meV_per_magnetic_atom": -54}, {"order": "spins opposed in half of the Ti–Ti pairs at 7.45 Å", "energy_meV_per_magnetic_atom": -44}, {"order": "spins opposed in 2/3 of the Ti–Ti pairs at 7.45 Å", "energy_meV_per_magnetic_atom": -32}, {"order": "the ground state's order (spins opposed in all of the Ti–Ti pairs at 7.45 Å)", "energy_meV_per_magnetic_atom": -3.6}, {"order": "parallel spins", "energy_meV_per_magnetic_atom": 0}]}, "structure": {"cell": {"a": 10.766, "c": 8.303}, "sites": [["Cs", "6c", 0.1369, 0.8631, 0], ["Cs", "6c", 0.4671, 0.5329, 0.3064], ["Ti", "2b", "1/3", "2/3", 0.7069], ["S", "2b", "1/3", "2/3", 0.9936], ["S", "6c", 0.2127, 0.7873, 0.6125]], "relaxed_in": "r²SCAN+rVV10", "starting_structure": "a calculated one from the Alexandria database"}, "ground_state": {"method": "r²SCAN+rVV10", "program": "dft", "energy_above_hull_meV_per_atom": 32}, "notes_on_the_results": {"notes": ["By their coarse meshes of k-points, the list's energies can be several meV off.", "The runs in the list of orders had another structure, spin state or filling of the orbitals than the ground state, so their energies don't measure the coupling of its spins.", "Spins are opposed in all of the Ti–Ti pairs at 7.47 Å and in none at 8.30 Å. The spins form alternating (001) layers, 4.2 Å apart. With its spins parallel, the net moment is 2.00 μB per formula unit, which counts the spin outside the spheres too.", "This is the lowest state found from six collinear starts. The list's distances and energies, per Ti, are from rougher runs with fewer k-points, on the structure to which parallel spins first relaxed. With the two compared states relaxed and with the full k-points, this state lies 25 meV per Ti below parallel spins. The order that is lowest in the list ends 5.5 meV per Ti above this one. The list leaves out the state without moments, which lies at +323. In the list, the states at −32, −3.6 and 0 are metals.", "Parallel spins gain 61 meV per Ti by a distortion that changes the crystal's symmetry, to which an opposed order led, and the comparison allows for that.", "A distortion to a lower symmetry strains the crystal by up to 0.4% and shifts atoms by up to 0.07 Å, which is averaged out in the structure that is given.", "Calculated moments can open a gap as narrow as this crystal's in one that is really a metal, as r²SCAN's do in TaSe₂, though a real gap may also be wider."]}}